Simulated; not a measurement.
{"material": "amorphous Si₀.₆La₀.₄O₁.₈ on InGaAs₂", "family": "amorphous insulators on silicon, germanium and other cubic channels", "design": {"channel": "InGaAs2", "host": "Si", "guest": "La", "share": 0.4, "nitrogen": 0}, "what": "one periodic stack of amorphous Si₀.₆La₀.₄O₁.₈ and InGaAs₂(001), with two interfaces", "formula": "Ga24In24La20As40O102Si30", "method": "A stack is periodic, with two abrupt interfaces on InGaAs₂(001), and has no native oxide, interlayer, hydrogen or fixed charge. Both of the channel's faces end in Ga and In. The insulator has just enough extra anions to take the electrons of the faces' cut bonds. The channel is an unstrained, ordered cell of eight atoms, and not a random alloy. The insulator was melted and quenched between the faces by the learned potential PET-MAD, with every mass set to 25 u, under restraints that keep the channel whole, its back bonds free of anions, the anions apart and the film unpolarised. Then r²SCAN relaxed it for up to about eight steps at one k-point, with the channel's inner planes held, and lined up the two sides by the potentials at their atoms. The insulator's edges are medians over 6 cells of the glass alone, which PET-MAD quenched and r²SCAN relaxed. They are from PBE0 with 1/ε∞ of exact exchange, in one snapshot of PET-MAD's zero-point and 300 K vibrations. The channel's edges are HSE06's at r²SCAN's lattice, with the valence edge raised as spin–orbit coupling raises r²SCAN's. The code is our DFT code, but for the channel's lattice and spin–orbit shift and the glass's ε∞, which are VASP's.", "check_against_measurements": {"summary": "This method failed its check, against internal photoemission from one group on 12 channels and photoemission from seven groups on silicon. Between channels, a change in the insulator's conduction edge over the channel's valence edge was 0.68 eV off (root mean square), where 0.5 was allowed and predicting no change gives 0.70. A change of insulator was 0.69 eV off for electrons, against 0.64, and 0.87 for holes, against 0.92. Without silica, both were about twice as far off as predicting no change. Against internal photoemission, the conduction edges of insulators other than silica lay 0.5 eV too low on silicon, on average, and 0.5 eV too high on germanium. Barriers for holes were 0.7 eV too high on average, and Al₂O₃'s and HfO₂'s on silicon 0.9 to 2.3 eV too high. Nine of the alloy channels weren't compared, SiGe among them. The channel's gap, which the barrier for electrons subtracts, is unchecked, as are the density, the permittivity and the bonds.", "properties": {}}, "caveats": ["The potential feels no long-range field, and it sets where the ions near the interface end up, and so the interface's dipole. Melting eight pairs again in r²SCAN moved their mean barriers by up to 0.7 eV, and the standard errors leave that out.", "A stack has a gap if r²SCAN gives it over 0.3 eV at its one k-point. The others are averaged in, and the mean is unsound if they are the majority.", "By our own rule, a cell is partly crystallised if its cations' strongest Bragg peak is over half a perfect crystal's. Glassy ones have 0.15 to 0.4 of it, and some lie between.", "The hybrid's gaps of these glasses can miss those of real films by about 2 eV either way. Silica's is 9.9 eV against a measured 8.9 (Afanas'ev and Stesmans, 2000)."], "this_stack": {"electron_barrier_ev": 3.402, "hole_barrier_ev": 3.432, "r2scan_gap_at_one_k_point_ev": 1.341}, "mean_of_all_stacks": {"electron_barrier_ev": 3.786, "hole_barrier_ev": 3.048, "percent_with_a_gap": 100.0}, "partly_crystallised": false, "strongest_bragg_peak_of_the_cations": 0.169, "mean_atom_of_the_channel_faces": {"bonds_to_insulator_anions": 2.125, "bonds_to_insulator_cations": 0.0, "bonds_along_the_face": 0.0, "share_with_under_four_bonds": 0.0}, "largest_force_left_ev_angstrom": 0.275, "quench_ps": 13.8, "structure_from_learned_potential": {"lattice_angstrom": [[11.782, 0.0, 0.0], [0.0, 11.782, 0.0], [0.0, 0.0, 32.713]], "sites_fractional": [["Ga", 0.9913, 0.9465, 0.4607], ["In", 0.2558, 0.2753, 0.4594], ["Ga", 0.0111, 0.5145, 0.4371], ["In", 0.3044, 0.8025, 0.4467], ["Ga", 0.4574, 0.0506, 0.4566], ["In", 0.7275, 0.209, 0.4557], ["Ga", 0.4848, 0.4885, 0.4416], ["In", 0.7513, 0.7844, 0.4479], ["As", 0.1198, 0.3694, 0.4034], ["As", 0.3739, 0.1561, 0.4018], ["As", 0.122, 0.8743, 0.4073], ["As", 0.3903, 0.6361, 0.4031], ["As", 0.6251, 0.3676, 0.4078], ["As", 0.892, 0.1105, 0.4139], ["As", 0.6052, 0.8972, 0.406], ["As", 0.8826, 0.6457, 0.4034], ["Ga", 0.9976, 0.2447, 0.3623], ["In", 0.2523, 0.0083, 0.3606], ["Ga", 0.0037, 0.7543, 0.3588], ["In", 0.2505, 0.5011, 0.3602], ["Ga", 0.5056, 0.2563, 0.3584], ["In", 0.7541, 0.0004, 0.3617], ["Ga", 0.5139, 0.7605, 0.3598], ["In", 0.7549, 0.5056, 0.3612], ["As", 0.1151, 0.125, 0.3151], ["As", 0.385, 0.375, 0.3151], ["As", 0.1151, 0.625, 0.3151], ["As", 0.385, 0.875, 0.3151], ["As", 0.6151, 0.125, 0.3151], ["As", 0.885, 0.375, 0.3151], ["As", 0.6151, 0.625, 0.3151], ["As", 0.885, 0.875, 0.3151], ["Ga", 0.0, 0.0, 0.2701], ["In", 0.25, 0.25, 0.2701], ["Ga", 0.0, 0.5, 0.2701], ["In", 0.25, 0.75, 0.2701], ["Ga", 0.5, 0.0, 0.2701], ["In", 0.75, 0.25, 0.2701], ["Ga", 0.5, 0.5, 0.2701], ["In", 0.75, 0.75, 0.2701], ["As", 0.1151, 0.375, 0.2251], ["As", 0.385, 0.125, 0.2251], ["As", 0.1151, 0.875, 0.2251], ["As", 0.385, 0.625, 0.2251], ["As", 0.6151, 0.375, 0.2251], ["As", 0.885, 0.125, 0.2251], ["As", 0.6151, 0.875, 0.2251], ["As", 0.885, 0.625, 0.2251], ["Ga", 0.0, 0.25, 0.1801], ["In", 0.25, 0.0, 0.1801], ["Ga", 0.0, 0.75, 0.1801], ["In", 0.25, 0.5, 0.1801], ["Ga", 0.5, 0.25, 0.1801], ["In", 0.75, 0.0, 0.1801], ["Ga", 0.5, 0.75, 0.1801], ["In", 0.75, 0.5, 0.1801], ["As", 0.1151, 0.125, 0.1351], ["As", 0.385, 0.375, 0.1351], ["As", 0.1151, 0.625, 0.1351], ["As", 0.385, 0.875, 0.1351], ["As", 0.6151, 0.125, 0.1351], ["As", 0.885, 0.375, 0.1351], ["As", 0.6151, 0.625, 0.1351], ["As", 0.885, 0.875, 0.1351], ["Ga", 0.0016, 0.9971, 0.0924], ["In", 0.2588, 0.2407, 0.0923], ["Ga", 0.0007, 0.5003, 0.091], ["In", 0.256, 0.7426, 0.0897], ["Ga", 0.506, 0.9949, 0.0913], ["In", 0.7504, 0.2517, 0.0893], ["Ga", 0.5032, 0.5035, 0.0902], ["In", 0.7549, 0.7438, 0.0906], ["As", 0.1367, 0.3853, 0.0515], ["As", 0.3861, 0.1077, 0.0473], ["As", 0.1038, 0.8573, 0.0489], ["As", 0.3949, 0.6266, 0.0401], ["As", 0.6214, 0.389, 0.044], ["As", 0.892, 0.1227, 0.0463], ["As", 0.6293, 0.8764, 0.0447], ["As", 0.8757, 0.6118, 0.043], ["Ga", 0.0351, 0.2476, 0.0125], ["In", 0.2164, 0.0055, 0.0093], ["Ga", 0.9835, 0.7371, 0.9995], ["In", 0.3048, 0.4478, 0.0031], ["Ga", 0.5007, 0.2464, 0.0105], ["In", 0.7995, 0.9564, 0.0022], ["Ga", 0.5225, 0.7557, 0.9978], ["In", 0.7185, 0.5411, 0.9891], ["O", 0.6058, 0.1921, 0.9752], ["O", 0.2281, 0.4927, 0.9484], ["O", 0.8347, 0.2808, 0.7883], ["La", 0.2384, 0.3446, 0.8381], ["Si", 0.3481, 0.4134, 0.751], ["O", 0.3745, 0.4134, 0.475], ["La", 0.5666, 0.6691, 0.8882], ["La", 0.0724, 0.6137, 0.8167], ["O", 0.2189, 0.4284, 0.7375], ["La", 0.8451, 0.9241, 0.5578], ["O", 0.983, 0.5635, 0.6772], ["Si", 0.5948, 0.125, 0.5384], ["O", 0.4226, 0.2102, 0.8436], ["O", 0.7154, 0.6402, 0.6424], ["La", 0.309, 0.8532, 0.8391], ["Si", 0.3346, 0.0818, 0.5366], ["O", 0.8623, 0.8858, 0.4828], ["O", 0.0115, 0.0821, 0.8975], ["Si", 0.5587, 0.4179, 0.6958], ["O", 0.0578, 0.9774, 0.813], ["O", 0.0212, 0.2064, 0.5666], ["O", 0.3776, 0.6254, 0.9151], ["O", 0.5187, 0.8771, 0.7635], ["La", 0.2366, 0.7516, 0.9448], ["O", 0.9976, 0.9236, 0.621], ["Si", 0.7567, 0.4534, 0.9007], ["O", 0.2309, 0.0394, 0.8582], ["O", 0.9605, 0.3324, 0.9735], ["Si", 0.9318, 0.0227, 0.6488], ["Si", 0.929, 0.5896, 0.7229], ["Si", 0.1633, 0.1101, 0.664], ["O", 0.8578, 0.3616, 0.89], ["O", 0.6396, 0.6082, 0.5679], ["O", 0.6098, 0.663, 0.9651], ["La", 0.9849, 0.8913, 0.8995], ["Si", 0.1714, 0.0554, 0.8135], ["O", 0.8607, 0.652, 0.5784], ["O", 0.4185, 0.9085, 0.4715], ["Si", 0.5954, 0.1794, 0.7286], ["O", 0.1096, 0.2988, 0.8901], ["O", 0.6764, 0.7084, 0.4972], ["O", 0.6169, 0.9539, 0.9335], ["Si", 0.1625, 0.6276, 0.5085], ["O", 0.895, 0.45, 0.5462], ["Si", 0.1301, 0.8816, 0.6258], ["La", 0.2039, 0.6293, 0.6924], ["O", 0.4161, 0.4117, 0.5572], ["O", 0.1345, 0.1878, 0.806], ["O", 0.0677, 0.4199, 0.8094], ["O", 0.2831, 0.956, 0.5385], ["O", 0.2574, 0.1653, 0.5648], ["O", 0.0277, 0.1231, 0.6569], ["O", 0.7259, 0.1376, 0.7314], ["O", 0.0333, 0.6603, 0.7436], ["Si", 0.8257, 0.7268, 0.8231], ["O", 0.6982, 0.7468, 0.8416], ["O", 0.064, 0.6635, 0.96], ["O", 0.4637, 0.6553, 0.7557], ["O", 0.2552, 0.4698, 0.653], ["La", 0.1978, 0.1268, 0.9203], ["Si", 0.72, 0.0231, 0.9107], ["O", 0.7069, 0.0504, 0.5452], ["La", 0.6702, 0.935, 0.813], ["Si", 0.4792, 0.9414, 0.9267], ["La", 0.9551, 0.2097, 0.8525], ["O", 0.2026, 0.7647, 0.5064], ["O", 0.3618, 0.4928, 0.7928], ["O", 0.7953, 0.2832, 0.5094], ["Si", 0.9659, 0.455, 0.6457], ["O", 0.0646, 0.9449, 0.5136], ["La", 0.5056, 0.2529, 0.9108], ["O", 0.8161, 0.0604, 0.7987], ["O", 0.5803, 0.1322, 0.4872], ["O", 0.4358, 0.6781, 0.8346], ["O", 0.5014, 0.5609, 0.5028], ["O", 0.7805, 0.9473, 0.8764], ["Si", 0.1858, 0.3595, 0.6395], ["Si", 0.8257, 0.4168, 0.5041], ["O", 0.1282, 0.5898, 0.4637], ["O", 0.2044, 0.9982, 0.6367], ["O", 0.8128, 0.6626, 0.7155], ["O", 0.9023, 0.4644, 0.7406], ["O", 0.1808, 0.3511, 0.5903], ["O", 0.1509, 0.8319, 0.5799], ["Si", 0.1454, 0.254, 0.556], ["O", 0.4711, 0.8713, 0.8832], ["Si", 0.1711, 0.8798, 0.5342], ["La", 0.7839, 0.243, 0.9576], ["O", 0.8947, 0.9619, 0.6901], ["O", 0.6097, 0.3183, 0.7258], ["Si", 0.3789, 0.6307, 0.7938], ["O", 0.5123, 0.1255, 0.696], ["La", 0.8325, 0.2465, 0.5846], ["O", 0.0529, 0.6198, 0.5381], ["O", 0.8524, 0.6043, 0.8029], ["O", 0.1933, 0.0843, 0.7107], ["Si", 0.827, 0.1591, 0.7646], ["Si", 0.6338, 0.5961, 0.5183], ["La", 0.0285, 0.4653, 0.9279], ["O", 0.7222, 0.815, 0.5904], ["O", 0.9018, 0.4395, 0.4655], ["O", 0.6122, 0.2382, 0.5665], ["O", 0.4141, 0.0615, 0.927], ["O", 0.1514, 0.7852, 0.6593], ["O", 0.0226, 0.515, 0.6058], ["O", 0.435, 0.4498, 0.7156], ["O", 0.8519, 0.3903, 0.6363], ["O", 0.1701, 0.7917, 0.8812], ["O", 0.0616, 0.3642, 0.6634], ["Si", 0.6944, 0.6455, 0.6907], ["Si", 0.4938, 0.7731, 0.7315], ["O", 0.576, 0.3478, 0.8107], ["O", 0.3772, 0.2897, 0.7711], ["Si", 0.7305, 0.6816, 0.5951], ["O", 0.6844, 0.1481, 0.8944], ["O", 0.9347, 0.7411, 0.8538], ["O", 0.662, 0.3895, 0.9297], ["O", 0.3416, 0.1319, 0.4909], ["O", 0.9502, 0.142, 0.7441], ["O", 0.8265, 0.8295, 0.7886], ["O", 0.2552, 0.6908, 0.7888], ["La", 0.0447, 0.32, 0.7469], ["O", 0.3727, 0.4051, 0.8915], ["O", 0.4361, 0.8486, 0.9623], ["O", 0.8199, 0.538, 0.9342], ["O", 0.1848, 0.9411, 0.9503], ["O", 0.5422, 0.1457, 0.7751], ["La", 0.731, 0.4511, 0.7879], ["O", 0.3828, 0.8076, 0.7052], ["O", 0.6451, 0.5229, 0.7076], ["O", 0.6068, 0.7436, 0.7043], ["O", 0.2769, 0.5665, 0.5251], ["O", 0.7063, 0.4857, 0.5042], ["O", 0.8392, 0.0699, 0.6171], ["O", 0.1961, 0.5322, 0.8732], ["O", 0.1614, 0.3036, 0.5109], ["O", 0.5482, 0.3824, 0.6497], ["La", 0.4479, 0.2825, 0.6036], ["La", 0.3696, 0.0044, 0.7242], ["Si", 0.3013, 0.5143, 0.906], ["O", 0.2332, 0.2298, 0.6525], ["Si", 0.9574, 0.5606, 0.5662], ["O", 0.142, 0.1565, 0.9892], ["O", 0.6953, 0.5142, 0.8631], ["O", 0.3993, 0.3204, 0.9763], ["O", 0.9044, 0.8454, 0.9714], ["La", 0.9627, 0.9327, 0.7525], ["O", 0.4649, 0.0848, 0.5554], ["Si", 0.4849, 0.2507, 0.8027], ["O", 0.2682, 0.9949, 0.7846], ["O", 0.8101, 0.0477, 0.9478], ["Si", 0.3861, 0.4848, 0.5186]]}, "structure_after_r2scan": {"lattice_angstrom": [[11.782, 0.0, 0.0], [0.0, 11.782, 0.0], [0.0, 0.0, 32.713]], "sites_fractional": [["Ga", 0.9866, 0.9468, 0.4612], ["In", 0.247, 0.2857, 0.4593], ["Ga", 0.0089, 0.5175, 0.4361], ["In", 0.3005, 0.804, 0.4469], ["Ga", 0.4439, 0.0611, 0.456], ["In", 0.7193, 0.212, 0.4551], ["Ga", 0.4841, 0.4922, 0.4399], ["In", 0.744, 0.786, 0.4468], ["As", 0.1155, 0.372, 0.4021], ["As", 0.3672, 0.164, 0.4002], ["As", 0.1185, 0.875, 0.4076], ["As", 0.3894, 0.6405, 0.4024], ["As", 0.6212, 0.3684, 0.4065], ["As", 0.8887, 0.1142, 0.4144], ["As", 0.5997, 0.8983, 0.4048], ["As", 0.879, 0.6481, 0.4035], ["Ga", 0.9948, 0.2441, 0.362], ["In", 0.2515, 0.0078, 0.3612], ["Ga", 0.003, 0.7546, 0.3589], ["In", 0.2517, 0.5023, 0.3604], ["Ga", 0.505, 0.2557, 0.3576], ["In", 0.7536, 1.0, 0.3621], ["Ga", 0.5139, 0.761, 0.3589], ["In", 0.7545, 0.505, 0.3614], ["As", 0.1151, 0.125, 0.3151], ["As", 0.385, 0.375, 0.3151], ["As", 0.1151, 0.625, 0.3151], ["As", 0.385, 0.875, 0.3151], ["As", 0.6151, 0.125, 0.3151], ["As", 0.885, 0.375, 0.3151], ["As", 0.6151, 0.625, 0.3151], ["As", 0.885, 0.875, 0.3151], ["Ga", 0.0, 0.0, 0.2701], ["In", 0.25, 0.25, 0.2701], ["Ga", 0.0, 0.5, 0.2701], ["In", 0.25, 0.75, 0.2701], ["Ga", 0.5, 0.0, 0.2701], ["In", 0.75, 0.25, 0.2701], ["Ga", 0.5, 0.5, 0.2701], ["In", 0.75, 0.75, 0.2701], ["As", 0.1151, 0.375, 0.2251], ["As", 0.385, 0.125, 0.2251], ["As", 0.1151, 0.875, 0.2251], ["As", 0.385, 0.625, 0.2251], ["As", 0.6151, 0.375, 0.2251], ["As", 0.885, 0.125, 0.2251], ["As", 0.6151, 0.875, 0.2251], ["As", 0.885, 0.625, 0.2251], ["Ga", 0.0, 0.25, 0.1801], ["In", 0.25, 0.0, 0.1801], ["Ga", 0.0, 0.75, 0.1801], ["In", 0.25, 0.5, 0.1801], ["Ga", 0.5, 0.25, 0.1801], ["In", 0.75, 0.0, 0.1801], ["Ga", 0.5, 0.75, 0.1801], ["In", 0.75, 0.5, 0.1801], ["As", 0.1151, 0.125, 0.1351], ["As", 0.385, 0.375, 0.1351], ["As", 0.1151, 0.625, 0.1351], ["As", 0.385, 0.875, 0.1351], ["As", 0.6151, 0.125, 0.1351], ["As", 0.885, 0.375, 0.1351], ["As", 0.6151, 0.625, 0.1351], ["As", 0.885, 0.875, 0.1351], ["Ga", 0.0049, 0.9939, 0.0907], ["In", 0.2559, 0.2412, 0.0917], ["Ga", 0.9995, 0.499, 0.0906], ["In", 0.2519, 0.746, 0.089], ["Ga", 0.5005, 0.9979, 0.0908], ["In", 0.7512, 0.2513, 0.089], ["Ga", 0.502, 0.5024, 0.0903], ["In", 0.7526, 0.7454, 0.09], ["As", 0.1239, 0.3757, 0.0498], ["As", 0.3774, 0.1055, 0.046], ["As", 0.1091, 0.8613, 0.0442], ["As", 0.3851, 0.6187, 0.0418], ["As", 0.6204, 0.3883, 0.0438], ["As", 0.8878, 0.1163, 0.0458], ["As", 0.6139, 0.8707, 0.0452], ["As", 0.8743, 0.6111, 0.0426], ["Ga", 0.0286, 0.2345, 0.0084], ["In", 0.2286, 0.9962, 0.997], ["Ga", 0.9813, 0.7383, 0.9985], ["In", 0.2898, 0.4456, 0.0032], ["Ga", 0.4932, 0.2475, 0.012], ["In", 0.7817, 0.9544, 0.0047], ["Ga", 0.5015, 0.7492, 0.9988], ["In", 0.7064, 0.5488, 0.9907], ["O", 0.5898, 0.1801, 0.9761], ["O", 0.1997, 0.4713, 0.9493], ["O", 0.8199, 0.2721, 0.782], ["La", 0.1993, 0.3422, 0.8322], ["Si", 0.3355, 0.3908, 0.7531], ["O", 0.3706, 0.4195, 0.4719], ["La", 0.5368, 0.6667, 0.8864], ["La", 0.0464, 0.6238, 0.8173], ["O", 0.2055, 0.3872, 0.7406], ["La", 0.8208, 0.9132, 0.5561], ["O", 0.9696, 0.5691, 0.6761], ["Si", 0.5828, 0.1235, 0.5362], ["O", 0.4278, 0.1784, 0.847], ["O", 0.6951, 0.628, 0.6404], ["La", 0.2823, 0.856, 0.8286], ["Si", 0.3197, 0.0898, 0.5353], ["O", 0.8557, 0.8857, 0.4806], ["O", 0.9719, 0.0645, 0.8923], ["Si", 0.5468, 0.405, 0.6966], ["O", 0.0744, 0.9502, 0.7902], ["O", 0.0191, 0.2373, 0.5668], ["O", 0.3625, 0.5899, 0.9154], ["O", 0.4946, 0.8697, 0.7596], ["La", 0.2141, 0.7396, 0.929], ["O", 0.9895, 0.9305, 0.614], ["Si", 0.7264, 0.446, 0.9002], ["O", 0.1943, 0.0353, 0.8498], ["O", 0.9464, 0.3125, 0.9691], ["Si", 0.9197, 0.026, 0.6423], ["Si", 0.9089, 0.5923, 0.721], ["Si", 0.1484, 0.1167, 0.6618], ["O", 0.8283, 0.3605, 0.8844], ["O", 0.6391, 0.5957, 0.5646], ["O", 0.5927, 0.665, 0.9643], ["La", 0.941, 0.8773, 0.9036], ["Si", 0.1571, 0.0558, 0.802], ["O", 0.8529, 0.6599, 0.5786], ["O", 0.4111, 0.917, 0.4693], ["Si", 0.5828, 0.1683, 0.729], ["O", 0.0696, 0.2871, 0.8845], ["O", 0.669, 0.7185, 0.4979], ["O", 0.5712, 0.9519, 0.9271], ["Si", 0.1578, 0.6309, 0.5079], ["O", 0.8819, 0.4627, 0.5434], ["Si", 0.1193, 0.8886, 0.6245], ["La", 0.1942, 0.6487, 0.6967], ["O", 0.4159, 0.4138, 0.5536], ["O", 0.0999, 0.1822, 0.7993], ["O", 0.044, 0.431, 0.8062], ["O", 0.27, 0.9639, 0.5371], ["O", 0.2486, 0.1766, 0.5641], ["O", 0.0133, 0.1273, 0.652], ["O", 0.7093, 0.1142, 0.73], ["O", 0.0047, 0.6718, 0.7433], ["Si", 0.7905, 0.7245, 0.8205], ["O", 0.6599, 0.7453, 0.8361], ["O", 0.0416, 0.6726, 0.9523], ["O", 0.4505, 0.6436, 0.7554], ["O", 0.2392, 0.4812, 0.6599], ["La", 0.1572, 0.1157, 0.9127], ["Si", 0.6857, 0.0135, 0.9091], ["O", 0.684, 0.0347, 0.5387], ["La", 0.6485, 0.9394, 0.8073], ["Si", 0.4336, 0.9334, 0.9291], ["La", 0.9135, 0.2001, 0.8495], ["O", 0.1978, 0.768, 0.5062], ["O", 0.3427, 0.4823, 0.792], ["O", 0.7846, 0.2915, 0.5081], ["Si", 0.9558, 0.4615, 0.6446], ["O", 0.0533, 0.9402, 0.5147], ["La", 0.4792, 0.2404, 0.913], ["O", 0.8086, 0.0572, 0.7983], ["O", 0.5663, 0.1437, 0.4853], ["O", 0.3988, 0.6741, 0.8331], ["O", 0.4983, 0.5641, 0.4996], ["O", 0.7429, 0.9351, 0.8749], ["Si", 0.1792, 0.3699, 0.6425], ["Si", 0.8206, 0.4229, 0.5007], ["O", 0.1245, 0.594, 0.4628], ["O", 0.1941, 0.0061, 0.6342], ["O", 0.7925, 0.6639, 0.7121], ["O", 0.8825, 0.4665, 0.7377], ["O", 0.1906, 0.3674, 0.5928], ["O", 0.1528, 0.8303, 0.5809], ["Si", 0.146, 0.2772, 0.5573], ["O", 0.4035, 0.8566, 0.8886], ["Si", 0.1631, 0.8802, 0.5349], ["La", 0.7622, 0.2316, 0.955], ["O", 0.877, 0.9585, 0.6812], ["O", 0.6068, 0.3059, 0.7249], ["Si", 0.3564, 0.6202, 0.791], ["O", 0.4949, 0.1206, 0.6967], ["La", 0.8279, 0.2581, 0.5837], ["O", 0.0464, 0.6251, 0.537], ["O", 0.8215, 0.6023, 0.8011], ["O", 0.175, 0.0866, 0.7081], ["Si", 0.8149, 0.1464, 0.7605], ["Si", 0.6303, 0.5993, 0.5152], ["La", 0.0022, 0.451, 0.9245], ["O", 0.6985, 0.8072, 0.5903], ["O", 0.9045, 0.4329, 0.4634], ["O", 0.6084, 0.2311, 0.5658], ["O", 0.3659, 0.052, 0.9347], ["O", 0.13, 0.8026, 0.6621], ["O", 0.013, 0.5177, 0.6041], ["O", 0.4237, 0.425, 0.718], ["O", 0.8411, 0.3979, 0.6345], ["O", 0.1418, 0.7729, 0.8656], ["O", 0.0489, 0.3679, 0.6616], ["Si", 0.6738, 0.6371, 0.6888], ["Si", 0.4731, 0.7609, 0.7298], ["O", 0.564, 0.337, 0.8125], ["O", 0.3665, 0.2739, 0.7775], ["Si", 0.718, 0.6751, 0.5946], ["O", 0.6666, 0.1426, 0.8935], ["O", 0.8945, 0.7404, 0.8534], ["O", 0.6351, 0.3717, 0.9263], ["O", 0.3232, 0.1376, 0.4891], ["O", 0.9324, 0.1308, 0.7371], ["O", 0.7982, 0.8254, 0.7855], ["O", 0.2343, 0.677, 0.7786], ["La", 0.0195, 0.3139, 0.7427], ["O", 0.3285, 0.371, 0.8903], ["O", 0.4037, 0.8443, 0.9676], ["O", 0.7959, 0.5197, 0.9358], ["O", 0.1532, 0.9249, 0.9424], ["O", 0.5383, 0.1368, 0.7763], ["La", 0.7136, 0.4423, 0.7867], ["O", 0.3579, 0.7877, 0.704], ["O", 0.6277, 0.515, 0.7072], ["O", 0.5829, 0.734, 0.7008], ["O", 0.2744, 0.5713, 0.5234], ["O", 0.7055, 0.4977, 0.495], ["O", 0.829, 0.0734, 0.6096], ["O", 0.1695, 0.5232, 0.8754], ["O", 0.1666, 0.3294, 0.5127], ["O", 0.5344, 0.3739, 0.65], ["La", 0.4395, 0.2835, 0.601], ["La", 0.3491, 0.9975, 0.7166], ["Si", 0.2739, 0.4877, 0.9069], ["O", 0.2206, 0.2359, 0.6523], ["Si", 0.9489, 0.568, 0.5651], ["O", 0.1363, 0.1465, 0.984], ["O", 0.6658, 0.5203, 0.8656], ["O", 0.3946, 0.3257, 0.978], ["O", 0.8833, 0.8394, 0.9745], ["La", 0.9384, 0.9094, 0.7431], ["O", 0.4511, 0.0902, 0.5525], ["Si", 0.4772, 0.2341, 0.8064], ["O", 0.2788, 0.0217, 0.7803], ["O", 0.7756, 0.0275, 0.947], ["Si", 0.3824, 0.4886, 0.516]]}, "definitions": "The barrier for holes is the channel's valence edge less the insulator's, and that for electrons is the insulator's conduction edge less the channel's. By our own rule, the glass's valence edge passes over one filled level for every 20 anions, which in oxides usually puts it 0.2 to 0.7 eV under the highest, and with nitrogen can put it further. Its conduction edge passes over up to as many empty levels that are spread over fewer than ten atoms.", "run_times": ["r²SCAN and HSE06 on the channel's crystal in our DFT code (8 atoms): 279 s on 16 vCPUs (AMD EPYC).", "melt, quench and vibrations of the glass with PET-MAD, 6 runs (112 atoms): 1,949 to 2,708 s each on 4 vCPUs (AMD EPYC).", "r²SCAN relaxation of the glass in our DFT code, 6 runs (112 atoms): 209 to 543 s each on 16 vCPUs (AMD EPYC).", "levels of the glass in our DFT code, once with HSE06 and twice with dielectric-dependent PBE0, 6 runs (112 atoms): 307 to 638 s each on 16 vCPUs (AMD EPYC).", "melt and quench of the insulator on the channel with PET-MAD, 10 runs (240 atoms): 573 to 1,141 s each on 16 vCPUs (AMD EPYC, Intel Xeon).", "r²SCAN relaxation of the stack in our DFT code, 10 runs (240 atoms): 208 to 1,021 s each on 16 vCPUs (AMD EPYC, Intel Xeon)."]}